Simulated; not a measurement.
{"formula": "Sr2Cu2ThSe5", "space_group": "C2/m", "property": "band gap", "method": {"name": "HSE06, without phonons or spin–orbit coupling, but for the values that name the coupling", "program": "dft", "known_error": "In our tests on 80 compounds of Cu or Ag, HSE06 missed the measured gap by 0.35 eV on average, and was usually too narrow."}, "notes": ["The change that spin–orbit coupling makes to the gap is from HSE06 made self-consistent with it.", "Coordinates of k are in the reciprocal axes of the conventional cell."], "values": {"band_gap_eV": 1.33, "gap_type": "indirect", "valence_top_at": "Γ", "conduction_bottom_at": "zone-boundary point k = (1, 0, 0)", "least_direct_gap_eV": 1.48, "least_direct_gap_at": "zone-boundary point k = (1, 0, 0)", "band_gap_with_spin_orbit_eV": 1.28, "least_direct_gap_with_spin_orbit_eV": 1.47}, "structure": {"cell": {"a": 13.58, "b": 4.166, "c": 9.641, "beta": 115.27}, "sites": [["Sr", "4i", 0.1703, 0, 0.687], ["Cu", "4i", 0.444, 0, 0.7086], ["Th", "2a", 0, 0, 0], ["Se", "2d", 0, 0.5, 0.5], ["Se", "4i", 0.159, 0, 0.3173], ["Se", "4i", 0.3769, 0, 0.0724]], "relaxed_in": "r²SCAN+rVV10", "starting_structure": "a calculated one, made by putting other elements into a structure from the Materials Project or the Crystallography Open Database and relaxing it with the learned potential PET-OMat"}, "ground_state": {"method": "r²SCAN+rVV10", "program": "dft", "energy_above_hull_meV_per_atom": 7, "band_gap_eV": 0.89, "band_gap_with_spin_orbit_eV": 0.85, "magnetic_order": "none"}, "run_times": {"this_property": ["HSE06 single point with band energies (10 atoms, 81 k-points, bands at 4 k-points): 43 s on 16 vCPUs (Intel Xeon).", "HSE06 single point (10 atoms, 81 k-points): 85 s on 16 vCPUs (AMD EPYC).", "HSE06 single point (10 atoms, 24 k-points): 11 s on 16 vCPUs (AMD EPYC).", "HSE06+SOC single point (10 atoms, 24 k-points): 1.9 min on 16 vCPUs (Intel Xeon).", "Together these used 68 vCPU-minutes."]}}